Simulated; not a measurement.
{"formula": "PbFeO4", "space_group": "P2/c", "property": "refractive index and optical absorption", "method": {"name": "r²SCAN+U by independent particles, moved to HSE06's gap, without excitons, local fields, phonons or spin–orbit coupling", "program": "dft", "known_error": "We have no test on magnets, and in our tests on 54 other crystals with direct gaps over 1.2 eV, it missed the refractive index measured below the gap by 3% on average."}, "notes": ["HSE06 can hold up moments and open a false gap in a compound that is really a metal, as many with one d electron or a mixed valence are.", "The onsets share the error of HSE06's gap. In our tests on 44 magnetic insulators of 3d metals, HSE06 missed the measured gap, mostly an edge of absorption, by 0.7 eV on average, and was usually too wide.", "The remaining notes are on the crystal's structure and ground state.", "In our tests on oxides, the gap in r²SCAN with a U missed measured ones by 0.5 eV on average, and was about as often too wide as too narrow.", "r²SCAN+U can choose the wrong magnetic order, or give one to a crystal that really has none."], "caution": "Some of these results are doubtful; see the notes after them.", "structure": {"cell": {"a": 4.767, "b": 5.547, "c": 5.28, "beta": 97.31}, "sites": [["Pb", "2e", 0, 0.1993, 0.25], ["Fe", "2f", 0.5, 0.6533, 0.25], ["O", "4g", 0.2493, 0.1151, 0.6063], ["O", "4g", 0.2832, 0.4159, 0.06]], "relaxed_in": "r²SCAN+U (U = 2.5 eV on Fe)", "starting_structure": "a calculated one, made by putting other elements into a structure from the Materials Project or the Crystallography Open Database and relaxing it with the learned potential PET-OMat"}, "values": {"refractive_index_at_long_wavelengths": 2.95, "electronic_permittivity": 8.7, "refractive_index_at_589_nm": 3.45, "refractive_index_at_589_nm_by_polarisation": {"at 19° from c": 2.5, "at 27° from b": 3.66, "at 36° from a": 4.03}, "birefringence_at_long_wavelengths": 0.416, "birefringence_at_589_nm": 1.53, "abbe_number": null, "onset_of_direct_absorption_at_1_per_μm_eV": 1.5, "onset_above_band_gap_eV": 0.17, "onset_of_direct_absorption_at_10_per_μm_eV": 1.97, "direct_absorption_at_589_nm_per_μm": 17, "efficiency_of_an_ideal_solar_cell_0.5_μm_thick_by_direct_absorption_percent": 29.1}, "ground_state": {"method": "r²SCAN+U", "program": "dft", "energy_above_hull_meV_per_atom": 117, "magnetic_order": "antiferromagnetic"}, "notes_on_the_results": {"notes": ["Every transition is moved up by 0.76 eV, which makes the least direct gap 1.33 eV, as in HSE06. That is also its band gap.", "The transition across r²SCAN+U's least direct gap is forbidden or nearly so: its Kane energy 2|p|²/m is under 0.01 eV. The first transition at that point whose mean Kane energy is 1 eV or more lies 2.31 eV higher.", "Some polarisation reaches 1 per μm at 1.47 eV, and at 1.65 eV all of them do, a spread of 0.18 eV. The first polarisation lies at 37° from a and the last at 39° from b, 81° apart.", "Up to 8 eV, the mean ε₂, smoothed by 0.1 eV, has a peak of 9.4 at 4.1 eV.", "Light of 589 nm lies above the direct gap, so the index there is the real part of a complex one, which we haven't tested and which can change fast with the wavelength. The mean index doesn't rise from 656 nm to 486, where it is 3.50 and 3.47, so it has no Abbe number.", "Sunlight (AM1.5G) offers 35.1 mA/cm² above the band gap of 1.33 eV, of which a film 500 nm thick on a mirror, with no reflection at its front, absorbs 30.6. With only the radiative loss of a perfect absorber with that gap, a film's efficiency would be 29.1%. That is as uncertain as the absorption near the edge.", "The shift exceeds the gap that it corrects, so the strength of the absorption near the edge is uncertain. Where that absorption is strong, the index is uncertain too, even at long wavelengths. In a magnet one shift for all transitions is crude, and those within an ion's own shell, which colour many such crystals, are missing. Its magnetic order, with its orbitals, has less symmetry than the given structure, and so adds to any difference between polarisations. Domains, or warmth, would average that part out. If p, d or f levels of Pb form a band edge, spin–orbit coupling mixes them, which can brighten a weak or forbidden transition, though not one that parity forbids, and can shrink the spread between polarisations.", "The remaining notes are on the crystal's structure and ground state.", "In its magnetic order, a distortion strains the crystal by up to 0.4% and shifts atoms by up to 0.01 Å, which is averaged out in the structure that is given."]}, "run_times": {"this_property": ["HSE06 single point with band energies (24 atoms, 36 k-points, bands at 6 k-points, spin-polarised): 76 s on 16 vCPUs (AMD EPYC).", "r²SCAN+U single point with independent-particle optics (24 atoms, 144 k-points, 72-point k-mesh for the optics, 192 bands, k·p interpolation between the k-points, spin-polarised): 2.1 min on 16 vCPUs (Intel Xeon).", "r²SCAN+U single point with independent-particle optics (24 atoms, 144 k-points, 1 k-point for the optics, 50 empty bands, spin-polarised): 37 s on 16 vCPUs (AMD EPYC).", "Together these used 63 vCPU-minutes."]}}